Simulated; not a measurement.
{"formula": "C20H20N4", "space_group": "P-1", "property": "refractive index and optical absorption", "method": {"name": "r²SCAN+rVV10 by independent particles, moved to HSE06's gap, without excitons, local fields, phonons or spin–orbit coupling", "program": "dft", "known_error": "In our tests on three crystals of molecules or rare-gas atoms the refractive index was 6 to 9% too high, partly because their relaxed cells are denser than the measured ones."}, "notes": ["Local fields, which are strong in a molecule or a molecular ion, would lower the index most along its bonds, and can halve the birefringence.", "The onsets rest on HSE06's gap, which is too narrow in such crystals, and leave out excitons, which lower a real edge and so take back much of that error, or reverse it. In our two tests, that gap lay 0.3 and 0.4 eV above the measured edge of absorption.", "Coordinates of k are in the reciprocal axes of the conventional cell.", "The remaining notes are on the crystal's structure and ground state.", "In a crystal of molecules, the gap in r²SCAN+rVV10 was typically 35 to 45% narrower than by G₀W₀ in our tests."], "caution": "Some of these results are doubtful; see the notes after them.", "structure": {"cell": {"a": 6.458, "b": 8.005, "c": 8.555, "alpha": 82.53, "beta": 69.73, "gamma": 72.8}, "sites": [["C", "2i", 0.0019, 0.172, 0.0153], ["C", "2i", 0.1972, 0.0155, 0.0265], ["C", "2i", 0.2749, 0.8343, 0.3738], ["C", "2i", 0.2917, 0.7102, 0.1092], ["C", "2i", 0.3013, 0.3987, 0.6412], ["C", "2i", 0.3162, 0.2837, 0.3874], ["C", "2i", 0.3705, 0.8366, 0.4955], ["C", "2i", 0.3895, 0.7186, 0.2431], ["C", "2i", 0.3988, 0.3972, 0.762], ["C", "2i", 0.4167, 0.2804, 0.5119], ["H", "2i", 0.0678, 0.2855, 0.9656], ["H", "2i", 0.1204, 0.7975, 0.8577], ["H", "2i", 0.1109, 0.9243, 0.3776], ["H", "2i", 0.138, 0.4906, 0.6459], ["H", "2i", 0.2214, 0.5963, 0.1385], ["H", "2i", 0.2794, 0.0449, 0.1075], ["H", "2i", 0.2823, 0.9279, 0.5961], ["H", "2i", 0.3261, 0.9899, 0.9009], ["H", "2i", 0.3089, 0.4876, 0.8632], ["H", "2i", 0.4347, 0.6832, -0.0098], ["N", "2i", 0.1104, 0.8628, 0.0936], ["N", "2i", 0.2313, 0.2906, 0.2867]], "relaxed_in": "r²SCAN+rVV10", "starting_structure": "a measured one from the Crystallography Open Database"}, "values": {"refractive_index_at_long_wavelengths": 1.77, "electronic_permittivity": 3.12, "refractive_index_at_589_nm": 1.81, "refractive_index_at_589_nm_by_polarisation": {"at 38° from b": 1.56, "at 55° from b": 1.8, "at 23° from c": 2.04}, "birefringence_at_long_wavelengths": 0.428, "birefringence_at_589_nm": 0.484, "abbe_number": 24, "onset_of_direct_absorption_at_1_per_μm_eV": 3.93, "onset_above_band_gap_eV": 0.07, "onset_of_direct_absorption_at_10_per_μm_eV": 5.18, "direct_absorption_at_589_nm_per_μm": 0, "efficiency_of_an_ideal_solar_cell_0.5_μm_thick_by_direct_absorption_percent": 0.1}, "ground_state": {"method": "r²SCAN+rVV10", "program": "dft", "energy_above_hull_meV_per_atom": 202, "magnetic_order": "none"}, "notes_on_the_results": {"notes": ["Every transition is moved up by 1.00 eV, which makes the least direct gap 3.86 eV, as in HSE06. That is also its band gap.", "The transition across r²SCAN+rVV10's least direct gap, at the zone-boundary point k = (0.5, 0.5, 0.5), is forbidden or nearly so: its Kane energy 2|p|²/m is under 0.01 eV. The first transition at that point whose mean Kane energy is 1 eV or more lies 1.37 eV higher.", "Some polarisation reaches 1 per μm at 3.90 eV, but from 4.41 to 4.66 eV none does, and only at 4.96 eV do they all. The first polarisation lies at 35° from c and the last at 9° from b, 77° apart. In between, the strongest absorption falls back to 0.00 per μm, at 4.58 eV.", "Up to 11 eV, the mean ε₂, smoothed by 0.1 eV, has 5 peaks, of which the lowest in energy and the most prominent are 0.43 at 4.1 eV, 7.9 at 5.3 eV, 2.7 at 6.3 eV and 2.3 at 9.3 eV.", "A weaker band lies below the main absorption, and the onset at 1 per μm may be either's."]}, "run_times": {"this_property": ["HSE06 single point with band energies (44 atoms, 32 k-points, bands at 4 k-points): 20 s on 32 vCPUs (AMD EPYC).", "r²SCAN+rVV10 single point with independent-particle optics (44 atoms, 60 k-points, 161 bands, k·p interpolation between the k-points): 33 s on 16 vCPUs (AMD EPYC).", "r²SCAN+rVV10 single point with independent-particle optics (44 atoms, 60 k-points, 1 k-point for the optics, 61 empty bands): 17 s on 16 vCPUs (AMD EPYC).", "Together these used 24 vCPU-minutes."]}}